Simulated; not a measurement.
{"formula": "TeO2", "space_group": "P4_12_12", "property": "band gap's change with temperature", "method": {"name": "the non-adiabatic theory of Allen, Heine and Cardona, with r²SCAN's electrons and harmonic phonons from displaced atoms in a supercell, and a learned potential's thermal expansion", "program": "VASP 6.6.1, with our DFT code for the Born charges, the electronic permittivity and the expansion's effect on the gap; UPET 0.3.1 for the learned potentials; phonopy 4.13.0 to test the phonons; and our own scripts for the force constants, the longest polar waves, Fröhlich's estimate and the expansion", "known_error": "In our tests on tetrahedral group IV, III–V and II–VI semiconductors, 12 slopes near 300 K were typically 12% off measurement, mostly too gentle, and 15 zero-point shifts 40% off (most against the values in Miglio et al., arXiv:2011.12765), mostly too large in size, but other crystals may err far more: in LiH the method missed nearly all of the gap's measured fall from 0 to 300 K."}, "notes": ["Each shift, and each change of the cell, is from the static crystal, whose atoms are at rest. A band edge's shift is positive upward in energy. The edges' wave vectors are the ground state's, and a real or warm crystal may order its valleys otherwise. Excitons, spin–orbit coupling and the phonons' anharmonicity are left out.", "The thermal expansion is by the quasi-harmonic approximation to first order, in the learned potential PET-OMAD, on a structure that the potential relaxed and DFT didn't. Its strains are put on the cell that is given, and DFT gives their effect on the gap.", "Such potentials' expansions are typically 10 to 20% off measurement, and sometimes far more, and they often err on which axis expands more.", "The phonons were calculated in one supercell, of 96 atoms and with one wave vector for its electrons, and interpolated to a mesh of 16×16×10, with a correction for longer polar waves.", "A broadening of the levels by 20 meV leaves the polar phonons' part of the slope unsure by about 20%, and usually too steep.", "The interpolation has the atoms' dipoles but not their quadrupoles, which overstates the piezoelectric coupling to sound, and can steepen the gap's fall by a few hundredths of a meV/K.", "With Te, spin–orbit coupling can change an edge and its shift.", "Fröhlich's binding, αħω, is what the field of the polar phonons alone would give a carrier at its band edge, and is only for comparison. Its mass is the square of the mean of √m over directions and over the edge's bands, a polar phonon's energy from the edge.", "A band edge's k is in the reciprocal vectors of the cell that is given.", "The gap at 300 K is the ground state's gap without spin–orbit coupling plus the shift, so it has that gap's error.", "The remaining notes are on the crystal's structure and ground state.", "The gap in r²SCAN is typically 20 to 30% too narrow, by our tests."], "caution": "Some of these results are doubtful; see the notes after them.", "structure": {"cell": {"a": 4.845, "c": 7.704}, "sites": [["Te", "4a", 0.0299, 0.0299, 0], ["O", "8b", 0.1389, 0.262, 0.184]], "relaxed_in": "r²SCAN", "starting_structure": "a calculated one from the Materials Project"}, "values": {"slope_at_300_K_meV_per_K": -0.84, "zero_point_shift_meV": -420, "shift_at_300_K_meV": -578, "change_from_0_to_300_K_meV": -158, "band_gap_at_300_K_in_r²SCAN_eV": 2.85, "by_vibrations_at_a_fixed_lattice": {"slope_at_300_K_meV_per_K": -0.81, "zero_point_shift_meV": -413, "shift_at_300_K_meV": -567}, "by_thermal_expansion": {"slope_at_300_K_meV_per_K": -0.03, "zero_point_shift_meV": -7, "shift_at_300_K_meV": -12}, "valence_edge_at_a_fixed_lattice": {"at": "a point near k = (0.33, 0, 0)", "slope_at_300_K_meV_per_K": 0.42, "zero_point_shift_meV": 230, "shift_at_300_K_meV": 309}, "conduction_edge_at_a_fixed_lattice": {"at": "a point near k = (0.24, 0.24, 0)", "slope_at_300_K_meV_per_K": -0.39, "zero_point_shift_meV": -183, "shift_at_300_K_meV": -258}, "frohlich_coupling": {"hole": 3.8, "electron": 2.5}, "frohlich_binding_meV": {"hole": 219, "electron": 145}, "frohlich_mass_m_e": {"hole": 2.4, "electron": 1.1}, "mean_electronic_permittivity": 5.0, "mean_static_permittivity": 20.5, "mean_polar_phonon_meV": 58, "mean_phonon_meV": 40, "rms_displacement_along_one_axis_pm": {"O": {"0 K": 6.4, "300 K": 11.6}, "Te": {"0 K": 3.5, "300 K": 8.7}}, "volume_change_in_a_learned_potential_percent": {"0 K": 0.58, "300 K": 1.2}, "axes_change_at_300_K_in_a_learned_potential_percent": {"a": 0.59, "c": 0.01}}, "measured": ["Measured: band gap 3.69 eV (powder, 295 K, diffuse reflectance).", "Measured: band gap 3.58 eV (powder, 295 K, diffuse reflectance).", "Measured: electronic permittivity 5.38 (alpha, tetragonal paratellurite, single crystal, along c, 300 K, FT-IR reflectance).", "Measured: optical gap 3.75 eV (α).", "Measured: static permittivity 23.4 (single crystal, 298 K).", "Measured: static permittivity 23.44 (paratellurite, single crystal, 300 K)."], "ground_state": {"method": "r²SCAN", "program": "our DFT code", "energy_above_hull_meV_per_atom": 0, "band_gap_eV": 3.43, "band_gap_with_spin_orbit_eV": 3.34, "magnetic_order": "none"}, "notes_on_the_results": {"notes": ["A second learned potential, PET-OMat, gives its own expansion, likewise of a structure that it relaxed, which moves the gap by −11 meV at 0 K and −27 meV at 300 K, with a slope of −0.083 meV/K.", "Halving that mesh moves the shifts at 0 and 300 K by 9 and 3 meV, and the slope by 0.02 meV/K.", "Another valley lies close to the valence edge, and may shift differently.", "In VASP's runs for the vibrations, the gap between the wave vectors of the ground state's edges is 3.40 eV before any shift.", "The remaining notes are on the crystal's structure and ground state.", "The crystal's relaxation began in space group P2_12_12_1 with 12 atoms in the primitive cell, and ended within 0.03 Å of the higher symmetry of space group P4_12_12."]}, "run_times": {"this_property": ["Our DFT code, r²SCAN single point, 8 runs (12 atoms): from 14 s (75 k-points) to 45 s (216 k-points) on 4 vCPUs, summing to 3.5 min.", "Our DFT code, r²SCAN DFPT permittivity and Born charges with their ground state (12 atoms, 75 k-points, further k-points of its own for the field's response): 7 s on 16 vCPUs (AMD EPYC).", "The learned potential PET-OMAD, relaxation, and quasi-harmonic phonons in supercells (12-atom unit cell): 98 s on 4 vCPUs (Intel Xeon).", "Our DFT code, r²SCAN single point with band energies, 10 runs (12 atoms, 75 k-points): from 8 s (bands at 1 k-point) to 50 s (bands at 58 k-points) on 4 vCPUs, summing to 4.0 min.", "The learned potential PET-MAD, relaxation, and quasi-harmonic phonons in supercells (12-atom unit cell): 72 s on 4 vCPUs (Intel Xeon).", "The learned potential PET-OMat, relaxation, and quasi-harmonic phonons in supercells (12-atom unit cell): 85 s on 4 vCPUs (Intel Xeon)."]}}